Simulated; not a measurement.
{"formula": "Na2Y(CO3)2(OH)", "space_group": "C2/c", "property": "spin–orbit splittings at the band edges", "method": {"name": "r²SCAN with spin–orbit coupling", "program": "dft", "known_error": "In our tests on 11 semiconductors with no atom heavier than tellurium, r²SCAN's split-off energies were typically 5% under the measured ones (in Carrier and Wei, arXiv:cond-mat/0403409), while its gaps are usually too narrow, and its spin splittings have had only one test against measurement (Sakano et al., arXiv:1205.3005)."}, "notes": ["The bands, and so the gap, were made self-consistent with spin–orbit coupling, with no atom moved.", "The crystal has an inversion, which with time reversal keeps every level twofold, so no band's spins are split.", "Coordinates of k are in the reciprocal axes of the conventional cell.", "The remaining notes are on the crystal's structure and ground state.", "The gap in r²SCAN+rVV10 is typically 20 to 30% too narrow, by our tests."], "structure": {"cell": {"a": 17.3, "b": 6.081, "c": 11.176, "beta": 95.74}, "sites": [["Na", "8f", 0.11, 0.1043, 0.381], ["Na", "8f", 0.2345, 0.0907, 0.1422], ["Y", "8f", 0.0619, 0.3407, 0.6311], ["H", "8f", 0.1014, 0.3347, 0.8817], ["C", "8f", 0.0659, 0.2042, 0.1163], ["C", "8f", 0.2104, 0.4269, 0.5781], ["O", "8f", 0.0057, 0.313, 0.0689], ["O", "8f", 0.0625, 0.2605, 0.8274], ["O", "8f", 0.0819, 0.0135, 0.0798], ["O", "8f", 0.1092, 0.3005, 0.2002], ["O", "8f", 0.152, 0.4339, 0.4937], ["O", "8f", 0.2004, 0.3075, 0.6716], ["O", "8f", 0.2285, 0.0361, 0.9311]], "relaxed_in": "r²SCAN+rVV10", "starting_structure": "a calculated one from the Materials Project"}, "values": {"r²SCAN_gap_without_the_coupling_eV": 5.43, "r²SCAN_gap_with_the_coupling_eV": 5.43, "valence_top_at": "zone-boundary point k = (0.5, 0.5, −0.5)", "conduction_bottom_at": "Γ", "valence_spin_splitting_meV": 0, "valence_spin_splitting_coefficient_α_eV_Å": 0, "conduction_spin_splitting_meV": 0, "conduction_spin_splitting_coefficient_α_eV_Å": 0}, "ground_state": {"method": "r²SCAN+rVV10", "program": "dft", "energy_above_hull_meV_per_atom": 6, "magnetic_order": "none"}, "notes_on_the_results": {"notes": ["Without the coupling, neither edge is a threefold level that lies clear of the other bands, so no split-off energy is given."]}, "run_times": {"this_property": ["r²SCAN single point, 2 runs (52 atoms): 9 s (16 k-points) and 17 s (72 k-points) on 16 vCPUs (AMD EPYC).", "r²SCAN single point with band energies, 2 runs (52 atoms, 16 k-points): 26 s (bands at 57 k-points) and 26 s (bands at 49 k-points) on 16 vCPUs (AMD EPYC).", "r²SCAN+SOC single point with band energies (52 atoms, 16 k-points, with a search for the band edges over many further k-points): 34 s on 16 vCPUs (AMD EPYC).", "Together these used 30 vCPU-minutes."]}}